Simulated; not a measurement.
{"formula": "LaAg4Au", "space_group": "F-43m", "property": "orbital make-up of the electronic states", "method": {"name": "r²SCAN, with Löwdin's projections of the states", "program": "our DFT code", "known_error": "In our tests on 61 crystals, our DFT code and VASP agreed within 0.05 eV on a centre and 1 point on a share nine times in ten, but another choice of orbitals often changes a share by 10 to 60% of itself, and typically moves a centre by 0.1 eV, or by 0.3 for an early metal's d and 0.7 for a metal's p."}, "notes": ["Our DFT code projects the states on free atoms' orbitals, made orthogonal by Löwdin's method, and our own script averages over energy, so counts and shares are approximate.", "A shell's centre is the mean energy of the middle 80% of its filled states, over all its element's atoms, and its marks are the means around their 10% and 90% points. Its count includes its share of the bonds, so a formally empty shell has one too.", "Energies are from the Fermi level, and states are counted down to −12 eV, or −17 for La 5d. A shell may have gaps between its marks, so its centre is a mean and needn't be a level. Weight in a distant band can pull a mark far out, and the centre too.", "Densities of states are of both spins, and are converged to about 5%, except beside narrow peaks and in dips. Those at the Fermi level are averaged over about 0.1 eV, so beside a steep edge they take in its tail.", "The d shell of La is wide enough to take in part of the neighbours' states, so its weight in the filled states and at the Fermi level can be too high.", "The f shell of La is empty in the free atom, so its count is mixed in from other states, and its weight in the filled states and at the Fermi level depends much on the projection.", "These states are calculated without spin–orbit coupling, which would split Au 5d."], "caution": "Some of these results are doubtful; see the notes after them.", "structure": {"cell": {"a": 7.858}, "sites": [["La", "4a", 0, 0, 0], ["Ag", "16e", 0.6241, 0.6241, 0.6241], ["Au", "4c", 0.25, 0.25, 0.25]], "relaxed_in": "r²SCAN", "starting_structure": "a calculated one from the Alexandria database"}, "values": {"filled_shells": {"La 5d": {"electrons_per_atom": 2.5, "centre_eV": -2.51, "lower_mark_eV": -5.9, "upper_mark_eV": -0.2}, "La 4f": {"electrons_per_atom": 0.2, "centre_eV": -2.56, "lower_mark_eV": -5.7, "upper_mark_eV": -0.2}, "Ag 4d": {"electrons_per_atom": 9.8, "centre_eV": -5.06, "lower_mark_eV": -6.3, "upper_mark_eV": -3.7}, "Au 5d": {"electrons_per_atom": 9.7, "centre_eV": -4.05, "lower_mark_eV": -5.3, "upper_mark_eV": -3.3}}, "states_at_the_fermi_level_per_eV_per_atom": 0.42, "mean_states_per_eV_per_atom_in_ranges_from_the_fermi_level": {"−1.5 to 0 eV": 0.3, "−0.3 to 0 eV": 0.65, "0 to 0.3 eV": 0.36, "0 to 1.5 eV": 0.28}, "shares_at_the_fermi_level_percent": {"La 5d": 37, "Ag 4d": 10, "La 4f": 4, "Au 5d": 1, "the rest": 48}, "states_at_the_fermi_level_per_eV_per_atom_of_its_element": {"La 5d": 0.95, "La 4f": 0.09, "Ag 4d": 0.064, "Au 5d": 0.029}}, "ground_state": {"method": "r²SCAN", "program": "our DFT code", "energy_above_hull_meV_per_atom": 44, "magnetic_order": "none"}, "notes_on_the_results": {"notes": ["Within 1.5 eV of the Fermi level the density of states, per eV and atom and averaged over about 0.1 eV, is highest (0.69) at −0.20 eV. It stays above half of that from −0.47 to +0.03 eV. Unaveraged, it is under 0.002, as in a gap or a very light band, from about +1.00 to +1.20 eV.", "The rest of the states lies in shells that aren't named, such as most elements' outer s, or in no orbital, as between the atoms. At the Fermi level it is so large that the named shells are a poor description. Most metals' empty p shells aren't projected on, so their neighbours' counts and shares take in part of that weight."]}, "run_times": {"this_property": ["Our DFT code, r²SCAN single point with density of states (6 atoms, 8×8×8 k-mesh, 15×15×15 k-mesh for the density of states): 57 s on 4 vCPUs (Intel Xeon)."]}}